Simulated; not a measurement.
{"formula": "NaLi2NpI6", "space_group": "R3", "property": "magnetic ground state among collinear orders", "method": {"name": "r²SCAN+rVV10", "program": "dft", "known_error": "On compounds of Ce, Yb and the actinides in our tests, it told rightly whether a magnet has a net moment or is an antiferromagnet in 29 of 41, and gave moments to 30 of 43 that have no magnetic order."}, "notes": ["The moments are spins alone, and a site's is that within a sphere whose radius is about 0.4 of its atom's shortest bond.", "The values with spin–orbit coupling rest on a further run, with no atom moved and the spins started along c. All the others leave it out. A small change in an actinide's spin doesn't show that the coupling matters little.", "A partly filled 5f shell has several states in r²SCAN, and a calculation can end in one that is up to 0.1 eV per atom above the lowest, with another gap and another ranking of the magnetic orders.", "The moments on neptunium are the spins alone, without the orbital moment, which opposes the spin and is usually as large or larger. The real moments on neptunium, and their order, may be quite different, or they may vanish.", "r²SCAN puts the filled 5f levels of neptunium too high and the empty ones too low, so the real gap may be much wider than r²SCAN's, as it was by 1.5 to 2 eV in our tests of three dioxides."], "caution": "Some of these results are doubtful; see the notes after them.", "values": {"magnetic_order": "ferromagnetic", "kind_of_order_is_decided_in_this_method": false, "net_moment_μB_per_formula_unit": 4.0, "magnetisation_T": 0.13, "site_moments_μB": {"Np": 3.84}, "with_spin_orbit": {"sizes_of_spin_moments_μB": {"Np": 3.72}, "net_spin_moment_μB_per_formula_unit": 3.88}, "without_it_on_the_same_k_points": {"sizes_of_spin_moments_μB": {"Np": 3.84}, "net_spin_moment_μB_per_formula_unit": 4.0}, "list_of_orders": [{"order": "parallel spins", "energy_meV_per_magnetic_atom": 0}, {"order": "spins opposed in none of the Np–Np pairs at 7.60 Å and all at 8.32 Å", "energy_meV_per_magnetic_atom": 0.3}, {"order": "spins opposed in 2/3 of the Np–Np pairs at 7.60 Å and 1/3 at 8.32 Å", "energy_meV_per_magnetic_atom": 0.3}, {"order": "spins opposed in 2/3 of the Np–Np pairs at 7.60 Å and 2/3 at 8.32 Å", "energy_meV_per_magnetic_atom": 0.3}]}, "structure": {"cell": {"a": 7.604, "c": 21.213}, "sites": [["Na", "3a", 0, 0, 0], ["Li", "3a", 0, 0, 0.1878], ["Li", "3a", 0, 0, 0.6894], ["Np", "3a", 0, 0, 0.5059], ["I", "9b", 0.0201, 0.3375, 0.7646], ["I", "9b", 0.0312, 0.6952, 0.266]], "relaxed_in": "r²SCAN+rVV10", "starting_structure": "a calculated one from the Alexandria database"}, "ground_state": {"method": "r²SCAN+rVV10", "program": "dft", "energy_above_hull_meV_per_atom": 34}, "notes_on_the_results": {"notes": ["By their coarse meshes of k-points, the list's energies can be several meV off.", "The magnetic order is undecided, since the lowest states are too close to rank with confidence. One of them has opposed spins and no net moment, and the values are for another. The spins lie 7.6 Å or more apart and hardly couple, so they would be paramagnetic at all but the lowest temperatures.", "This is the lowest state found from four collinear starts. The list's distances and energies, per Np, are from rougher runs with fewer k-points, on the structure relaxed from parallel spins. With the full k-points, and relaxed only where that promised a gain, the best other state lies 0.2 meV per Np higher. The gap depends on the order: in r²SCAN+rVV10 and on the same k-points, another state, with opposed spins and no net moment, has a gap that is 0.08 eV wider."]}}